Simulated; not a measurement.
{"formula": "Na2S2O3", "space_group": "P2_1/c", "property": "lattice thermal conductivity", "of": {"temperature_K": 600}, "method": {"name": "the phonons' Boltzmann equation with three-phonon, four-phonon and isotope scattering, and wave-like tunnelling between branches, on forces from r²SCAN", "program": "The DFT code, phono3py 4.13 and FourPhonon 1.3, with our own scripts for the force constants", "known_error": "In our tests near 300 K, some in PBEsol, crystals that were too anharmonic for this method or had imaginary modes came out at 0.3 to 4 times the measured value."}, "notes": ["An element's sites are numbered in the order in which the structure lists them.", "Wavevectors q are in the reciprocal axes of the conventional cell.", "The remaining notes are on the crystal's structure and ground state.", "The gap in r²SCAN is typically 20 to 30% too narrow, by our tests."], "caution": "Some of these results are doubtful; see the notes after them.", "structure": {"cell": {"a": 8.48, "b": 8.077, "c": 6.4, "beta": 96.81}, "sites": [["Na", "4e", 0.0464, 0.1967, 0.1236], ["Na", "4e", 0.4177, 0.6261, 0.7046], ["S", "4e", 0.2331, 0.5479, 0.2044], ["S", "4e", 0.2883, 0.1047, 0.4753], ["O", "4e", 0.1182, 0.0372, 0.824], ["O", "4e", 0.1634, 0.7041, 0.1163], ["O", "4e", 0.3834, 0.5857, 0.3394]], "relaxed_in": "r²SCAN", "starting_structure": "a measured one from the Crystallography Open Database"}, "values": {"conductivity_W_per_m_K": null}, "ground_state": {"method": "r²SCAN", "program": "dft", "energy_above_hull_meV_per_atom": 44, "magnetic_order": "none"}, "notes_on_the_results": {"notes": ["The conductivity isn't settled, since at 600 K the calculated widths of its phonons are on average 21.1% of their frequencies, counting none as over 100%, and we trust this perturbation theory only up to 8%. Without four-phonon scattering, whose calculated rates are unsure once they are so high, the mean width would be 8.7%. The fitted force constants give no imaginary phonon.", "The solution itself came to 0.65 W/(m K), as a mean over directions. That and the figures below may be far off, and count as no values. In our tests, crystals that were too anharmonic mostly came out at 0.4 to 0.9 times their measured conductivities, but CuI at 4 times. The force constants were fitted to the forces in 70 randomly displaced supercells, with Born charges found by perturbation theory with r²SCAN.", "By direction, the solution came to 0.70 W/(m K) along a, 0.63 along b and 0.62 along c, and its principal values are 0.61, 0.63 and 0.72. The lowest lies 17° from c.", "The heat capacity is 2.41 MJ/(m³ K). In displacements as large as classical thermal motion's, the cubic forces are 22% of the harmonic ones. The strongest bonds set that figure, which says little of a loosely held atom. Over all the modes, most of which carry little heat, the phonons' widths are on average 21.1% of their frequencies, and would be 8.7% without four-phonon scattering. Four-phonon collisions make 30% of the scattering of those that carry the heat.", "Half of the heat is carried by phonons below 43 cm⁻¹, and nine tenths below 203, in a spectrum that reaches 1173 and whose widest gap runs from 686 to 997. Half is carried by free paths of over 2.3 nm, in modes that hold 0.57% of the heat capacity. Half is carried by phonons that are faster than 2.3 km/s, and half by those that live longer than 0.96 ps. These medians follow whichever modes still carry the heat, so more scattering can raise them.", "By frequency, in steps of 100 cm⁻¹ from zero, the shares of the heat are 83, 7, 2, 0, 0, 0 and 6%, with 1% above 700. By branch, counted from the lowest at each wavevector, the first 6 carry 26, 23, 24, 2, 2 and 2%, and the other 78 together 22%.", "These are the 8 modes with the largest shares of the heat on this mesh of 175 wavevectors, each with its number of equivalent wavevectors, its frequency, speed and lifetime, and their joint share: branch 3 at q = (1/5, 0, 0), ×2, 37 cm⁻¹, 4.5 km/s, 2.8 ps, 5.8%; branch 3 at q = (0, 0, 1/7), ×2, 33 cm⁻¹, 4.3 km/s, 2.6 ps, 4.5%; branch 1 at q = (1/5, 1/5, 0), ×4, 26 cm⁻¹, 2.3 km/s, 4.7 ps, 4.4%; branch 3 at q = (0, 1/5, 0), ×2, 37 cm⁻¹, 4.2 km/s, 1.4 ps, 2.7%; branch 3 at q = (0, 1/5, 1/7), ×4, 49 cm⁻¹, 3.9 km/s, 0.93 ps, 2.4%; branch 1 at q = (1/5, 0, 0), ×2, 19 cm⁻¹, 2.4 km/s, 3.9 ps, 2.3%; branch 2 at q = (0, 0, 1/7), ×2, 18 cm⁻¹, 2.4 km/s, 3.7 ps, 2.0%; branch 1 at q = (1/5, 1/5, −1/7), ×4, 29 cm⁻¹, 2.1 km/s, 2.6 ps, 1.9%. The modes nearest Γ also stand for the longer waves that the mesh misses, so their shares, and those of the lowest frequencies, depend on the mesh. The four-phonon rates are sampled at random, so the lifetime and share of a mode that is scattered mostly that way can be far off.", "It would be 18% higher without four-phonon scattering, the same with one isotope of each element, and the same by relaxation times. Tunnelling between modes gives 70% of it, or 0.45 W/(m K), which is left out of the shares of the heat above. Our own correction for the longest sound waves, which phono3py's mesh samples poorly, gives 6% of the conductivity. In grains of 100 nm, whose walls scatter every phonon, it is 0.64 W/(m K), or 98% as much. That includes 0.45 W/(m K) of tunnelling, which was calculated again with the walls' scattering added to the modes' widths. Of the heat in those grains, tunnelling aside, half is carried below 45 cm⁻¹ and nine tenths below 223, and the lowest three branches carry 71%. With tunnelling, the conductivity within such a grain is 0.69 W/(m K) along a, 0.62 along b and 0.61 along c. Tunnelling isn't calculated again for the mean values without four-phonon scattering and with one isotope of each element, but is held at 0.45 W/(m K).", "By the fitted force constants, the lowest optical mode at Γ is 64 cm⁻¹, with 53% of its kinetic energy on O (28% on O1 and 15% on O3), 34% on S (17% on S2 and 17% on S1) and 13% on Na; and the lowest mode of the waves that double the cell, at q = (1/2, 0, 0), is 41 cm⁻¹, moving the atoms mostly along c, with 40% of its kinetic energy on S (21% on S2 and 19% on S1), 31% on O (15% on O1 and 11% on O2) and 29% on Na (20% on Na1). A mode can be low because its atoms are heavy, so these shares needn't show which atom is held most loosely.", "At 600 K its phonons are strongly damped. Heat then also shifts their frequencies, which is left out, and can change the value by a third or more. The widths and the four-phonon share may be too high, and the conductivity too low, since the crystal has stiff bonds, with phonons up to 1173 cm⁻¹, and where such bonds swing, as in a molecular ion, this method can overstate four-phonon scattering.", "A separate calculation of its harmonic spectrum, by frozen waves, found no imaginary mode at its own wavevectors."]}, "run_times": {"this_property": ["Drawing of randomly displaced supercells: 3 s on 4 vCPUs (AMD EPYC).", "r²SCAN single point, 70 runs: from 8 s (112 atoms, 2 k-points) to 36 s (140 atoms, 6 k-points) on 16 vCPUs, summing to 20 min.", "r²SCAN single point, 4 runs (84 atoms, 2 k-points): 20 to 22 s each on 4 vCPUs (AMD EPYC), summing to 85 s.", "r²SCAN DFPT permittivity and Born charges with their ground state (28 atoms, 24 k-points, further k-points of its own for the field's response): 19 s on 16 vCPUs (AMD EPYC).", "phono3py and FourPhonon, phonon Boltzmann transport with three-phonon scattering and randomly sampled four-phonon processes, after a fit of force constants to given forces (28 atoms, 175 three-phonon q-points): 7.2 min on 16 vCPUs (AMD EPYC).", "Together these used 7.4 vCPU-hours."]}}